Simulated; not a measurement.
{"formula": "Sc0.5Zr0.5Ir3B4", "space_group": "P6_3/m", "property": "random alloy", "of": {"alloy": "Sc1-xZrxIr3B4", "x": 0.5}, "method": {"name": "r²SCAN on a special quasirandom cell of 128 atoms, at 0 K and without the entropy of mixing", "program": "The DFT code, and icet 4.0 for the arrangement", "known_error": "We have no test on such alloys, and in our tests on eight alloys of two metals, the mixing energy missed the measured or fitted one by 17 meV per atom on average, and by 48 in Cu–Au."}, "notes": ["In our tests two codes' mixing energies differed by up to 1.3 meV per atom, which here would be 0.04 eV in the interaction parameter."], "caution": "Some of these results are doubtful; see the notes after them.", "structure": {"cell": {"a": 7.576, "c": 3.499}, "sites": [[{"Sc": 0.5, "Zr": 0.5}, "2c", "1/3", "2/3", 0.25], ["Ir", "6h", 0.33, 0.0755, 0.25], ["B", "2b", 0, 0, 0], ["B", "6h", 0.4499, 0.3989, 0.25]], "relaxed_in": "r²SCAN", "starting_structure": "one between the relaxed ScIr3B4 and ZrIr3B4, both begun in the structure of ScIr3B4, which is a measured one from the Crystallography Open Database"}, "values": {"mixing_energy_meV_per_atom": -4.7, "interaction_parameter_eV_per_shared_site": -0.15, "formation_energy_eV_per_atom": -0.605, "net_spin_moment_μB_per_atom": 0.0, "density_g_per_cm3": 13.14, "volume_Å3_per_atom": 10.87, "volume_above_vegards_law_percent": 0.0}, "ground_state": {"method": "r²SCAN", "program": "dft", "energy_above_hull_meV_per_atom": 0}, "notes_on_the_results": {"notes": ["The mixing energy takes the end members on the cell's own k-points, and would be −4.7 meV per atom with them on their usual meshes. In our tests on small cells of metals, the k-points left errors of up to 4 meV per atom in the mixing energy.", "Neither end member was found to have moments, and the cell was started with parallel spins on Zr. Another cell, which was started without spin, gave a mixing energy of −4.7 meV per atom, at x = 0.5. No other start was tried, so a lower state may exist.", "The cell ended with next to no moment.", "The structure is the supercell's average, in ScIr3B4's symmetry, and the atoms lie up to 0.04 Å from its sites. A learned potential took the relaxation's first steps, and DFT finished it.", "The formation energy is relative to hcp Sc (ferromagnetic in r²SCAN, unlike the real metal; the moments lower that metal by about 40 meV per Sc atom), ω-Zr (lower in r²SCAN than its usual form), fcc Ir and α-rhombohedral B."]}, "run_times": {"this_property": ["r²SCAN single point, 2 runs (16 atoms): 10 s (250 k-points, light settings) and 12 s (63 k-points, spin-polarised) on 4 vCPUs (AMD EPYC).", "r²SCAN single point, 3 runs (16 atoms): from 5 s (250 k-points, spin-polarised, light settings) to 9 s (686 k-points) on 16 vCPUs (AMD EPYC), summing to 23 s.", "r²SCAN relaxation (16 atoms, 275 k-points, 6 steps): 8 s on 16 vCPUs (AMD EPYC).", "r²SCAN single point with band energies (16 atoms, 297 k-points, bands at 166 k-points): 8 s on 16 vCPUs (AMD EPYC).", "r²SCAN single point with density of states (16 atoms, 144 k-points, 1,152-point k-mesh for the density of states): 6 s on 16 vCPUs (AMD EPYC).", "r²SCAN+SOC single point with density of states (16 atoms, 144 k-points, 1,152-point k-mesh for the density of states): 24 s on 16 vCPUs (AMD EPYC).", "The learned potential PET-MAD, first guess at the structure, which DFT may not use (16 atoms): 13 s on 4 vCPUs (AMD EPYC).", "r²SCAN single point, 2 runs (16 atoms): 10 s (63 k-points, spin-polarised) and 11 s (250 k-points, light settings) on 4 vCPUs (AMD EPYC).", "r²SCAN single point, 7 runs: from 6 s (16 atoms, 250 k-points, spin-polarised, light settings) to 6.0 min (128 atoms, 72 k-points) on 16 vCPUs (AMD EPYC), summing to 13 min.", "r²SCAN relaxation, 2 runs (5 steps): 9 s (16 atoms, 275 k-points) and 7.7 min (128 atoms, 45 k-points) on 16 vCPUs (AMD EPYC).", "r²SCAN relaxation, 2 runs (128 atoms, 45 k-points, spin-polarised, 5 steps): 8.2 to 8.3 min each on 32 vCPUs.", "r²SCAN single point with band energies (16 atoms, 297 k-points, bands at 166 k-points): 12 s on 16 vCPUs (AMD EPYC).", "The learned potential PET-OMat, relaxations of the shaken end members, with the choice of their supercell (128 atoms): 36 s on 4 vCPUs (AMD EPYC).", "icet and the learned potential PET-OMat, search for a special quasirandom structure, and its relaxation to start DFT from (128 atoms): 29 s on 4 vCPUs (AMD EPYC).", "Together these used 15 vCPU-hours.", "Of these, the runs added for a random alloy's supercell (methods run: r²SCAN, a learned potential) used 15 vCPU-hours.", "A calculation may also rest on runs that weren't added for it.", "Its runs, timed or not, include those on its pure end members."]}}